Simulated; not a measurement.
{"formula": "Mg3Nb6O11", "space_group": "P-3m1", "property": "shifts of the vibrations at Γ with pressure", "method": {"name": "harmonic modes at Γ, from force constants by perturbation theory in r²SCAN, in cells with 2% less and more volume, with the shape and atoms relaxed", "program": "The DFT code, with our own scripts for the modes and their slopes", "known_error": "In our tests on 14 insulators without moments, half of 62 measured slopes, all under 10 cm⁻¹ per GPa, were met within 0.4, and nine in ten within 1.1."}, "notes": ["A Grüneisen parameter is −d ln ν/d ln V, and a slope is that times the frequency over the bulk modulus, both at zero pressure and 0 K.", "In our tests, two codes' Grüneisen parameters differed by up to 0.15 for lines above 170 cm⁻¹, and mostly by up to 0.4 for those from 90 to 150, and none under 90 was compared. For a line near 90 cm⁻¹ that pressure softens fast, they were −5.9 and −4.4.", "Polar modes are taken at their transverse frequencies."], "structure": {"cell": {"a": 6.049, "c": 7.467}, "sites": [["Mg", "1a", 0, 0, 0], ["Mg", "2d", "1/3", "2/3", 0.0765], ["Nb", "6i", 0.1544, 0.8456, 0.653], ["O", "2d", "1/3", "2/3", 0.8123], ["O", "3f", 0.5, 0, 0.5], ["O", "6i", 0.1559, 0.8441, 0.1733]], "relaxed_in": "r²SCAN", "starting_structure": "a measured one from the Crystallography Open Database"}, "values": {"highest_mode_slope_cm-1_per_GPa": 4.3, "highest_mode_gruneisen_parameter": 1.21, "least_gruneisen_parameter_of_modes_from_50_cm-1": -0.67, "modes": [{"frequency_cm-1": 151, "symmetry": "A2g", "allowed_in": "neither Raman nor infrared", "gruneisen_parameter": 1.1, "slope_cm-1_per_GPa": 0.8, "kinetic_energy_and_motion": "Nb 93%"}, {"frequency_cm-1": 160, "symmetry": "Eg", "allowed_in": "Raman", "gruneisen_parameter": 1.6, "slope_cm-1_per_GPa": 1.3, "kinetic_energy_and_motion": "Nb 84%"}, {"frequency_cm-1": 191, "symmetry": "A1u", "allowed_in": "neither Raman nor infrared", "gruneisen_parameter": 0.81, "slope_cm-1_per_GPa": 0.8, "kinetic_energy_and_motion": "Nb 95%"}, {"frequency_cm-1": 203, "symmetry": "Eu", "allowed_in": "infrared", "gruneisen_parameter": 0.27, "slope_cm-1_per_GPa": 0.3, "kinetic_energy_and_motion": "Nb 49%, Mg 34%, O 16%"}, {"frequency_cm-1": 221, "symmetry": "Eu", "allowed_in": "infrared", "gruneisen_parameter": 0.55, "slope_cm-1_per_GPa": 0.6, "kinetic_energy_and_motion": "Nb 44%, Mg 41%, O 15%"}, {"frequency_cm-1": 221, "symmetry": "Eg", "allowed_in": "Raman", "gruneisen_parameter": 0.5, "slope_cm-1_per_GPa": 0.6, "kinetic_energy_and_motion": "Nb 90%"}, {"frequency_cm-1": 262, "symmetry": "Eg", "allowed_in": "Raman", "gruneisen_parameter": 1.12, "slope_cm-1_per_GPa": 1.5, "kinetic_energy_and_motion": "Mg 42%, Nb 39%, O 19%"}, {"frequency_cm-1": 270, "symmetry": "Eu", "allowed_in": "infrared", "gruneisen_parameter": -0.67, "slope_cm-1_per_GPa": -0.9, "kinetic_energy_and_motion": "O 93%"}, {"frequency_cm-1": 274, "symmetry": "A2u", "allowed_in": "infrared", "gruneisen_parameter": 0.34, "slope_cm-1_per_GPa": 0.5, "kinetic_energy_and_motion": "Mg 43%, O 35%, Nb 22%"}, {"frequency_cm-1": 282, "symmetry": "A1g", "allowed_in": "Raman", "gruneisen_parameter": 0.91, "slope_cm-1_per_GPa": 1.3, "kinetic_energy_and_motion": "Mg 72%, O 22%"}, {"frequency_cm-1": 291, "symmetry": "Eu", "allowed_in": "infrared", "gruneisen_parameter": 1.15, "slope_cm-1_per_GPa": 1.7, "kinetic_energy_and_motion": "Nb 96%"}, {"frequency_cm-1": 292, "symmetry": "A1g", "allowed_in": "Raman", "gruneisen_parameter": 1.09, "slope_cm-1_per_GPa": 1.6, "kinetic_energy_and_motion": "Nb 87%"}, {"frequency_cm-1": 317, "symmetry": "A2u", "allowed_in": "infrared", "gruneisen_parameter": 0.39, "slope_cm-1_per_GPa": 0.6, "kinetic_energy_and_motion": "O 54%, Nb 43%"}, {"frequency_cm-1": 323, "symmetry": "Eg", "allowed_in": "Raman", "gruneisen_parameter": 1.05, "slope_cm-1_per_GPa": 1.7, "kinetic_energy_and_motion": "Nb 54%, O 36%"}, {"frequency_cm-1": 357, "symmetry": "Eu", "allowed_in": "infrared", "gruneisen_parameter": 1.85, "slope_cm-1_per_GPa": 3.3, "kinetic_energy_and_motion": "Mg 80%; stretches Mg–O"}, {"frequency_cm-1": 358, "symmetry": "Eg", "allowed_in": "Raman", "gruneisen_parameter": 1.68, "slope_cm-1_per_GPa": 3.0, "kinetic_energy_and_motion": "O 87%; stretches Nb–O"}, {"frequency_cm-1": 366, "symmetry": "A2u", "allowed_in": "infrared", "gruneisen_parameter": 0.99, "slope_cm-1_per_GPa": 1.8, "kinetic_energy_and_motion": "Nb 40%, Mg 35%, O 25%"}, {"frequency_cm-1": 374, "symmetry": "Eu", "allowed_in": "infrared", "gruneisen_parameter": 1.63, "slope_cm-1_per_GPa": 3.1, "kinetic_energy_and_motion": "O 91%; stretches Nb–O"}, {"frequency_cm-1": 382, "symmetry": "A2g", "allowed_in": "neither Raman nor infrared", "gruneisen_parameter": 1.14, "slope_cm-1_per_GPa": 2.2, "kinetic_energy_and_motion": "O 93%; stretches Nb–O"}, {"frequency_cm-1": 382, "symmetry": "A1g", "allowed_in": "Raman", "gruneisen_parameter": 1.13, "slope_cm-1_per_GPa": 2.2, "kinetic_energy_and_motion": "Nb 91%"}, {"frequency_cm-1": 402, "symmetry": "Eu", "allowed_in": "infrared", "gruneisen_parameter": 1.81, "slope_cm-1_per_GPa": 3.7, "kinetic_energy_and_motion": "O 74%, Mg 21%; stretches Mg–O"}, {"frequency_cm-1": 404, "symmetry": "A1u", "allowed_in": "neither Raman nor infrared", "gruneisen_parameter": 1.17, "slope_cm-1_per_GPa": 2.4, "kinetic_energy_and_motion": "O 96%; stretches Nb–O"}, {"frequency_cm-1": 405, "symmetry": "A2u", "allowed_in": "infrared", "gruneisen_parameter": 0.85, "slope_cm-1_per_GPa": 1.7, "kinetic_energy_and_motion": "Mg 46%, O 38%, Nb 16%"}, {"frequency_cm-1": 408, "symmetry": "Eg", "allowed_in": "Raman", "gruneisen_parameter": 1.48, "slope_cm-1_per_GPa": 3.1, "kinetic_energy_and_motion": "O 60%, Mg 27%"}, {"frequency_cm-1": 432, "symmetry": "A2u", "allowed_in": "infrared", "gruneisen_parameter": 1.87, "slope_cm-1_per_GPa": 4.1, "kinetic_energy_and_motion": "O 65%, Mg 32%; stretches Mg–O and Nb–O"}, {"frequency_cm-1": 435, "symmetry": "Eu", "allowed_in": "infrared", "gruneisen_parameter": 2.12, "slope_cm-1_per_GPa": 4.7, "kinetic_energy_and_motion": "O 95%; stretches Nb–O"}, {"frequency_cm-1": 469, "symmetry": "Eg", "allowed_in": "Raman", "gruneisen_parameter": 1.03, "slope_cm-1_per_GPa": 2.5, "kinetic_energy_and_motion": "O 85%; stretches Nb–O"}, {"frequency_cm-1": 477, "symmetry": "Eu", "allowed_in": "infrared", "gruneisen_parameter": 1.17, "slope_cm-1_per_GPa": 2.8, "kinetic_energy_and_motion": "O 93%; stretches Nb–O"}, {"frequency_cm-1": 489, "symmetry": "A1g", "allowed_in": "Raman", "gruneisen_parameter": 1.24, "slope_cm-1_per_GPa": 3.1, "kinetic_energy_and_motion": "O 94%; stretches Mg–O"}, {"frequency_cm-1": 496, "symmetry": "A2u", "allowed_in": "infrared", "gruneisen_parameter": 2.12, "slope_cm-1_per_GPa": 5.3, "kinetic_energy_and_motion": "O 83%; stretches Nb–O and Mg–O"}, {"frequency_cm-1": 535, "symmetry": "A1u", "allowed_in": "neither Raman nor infrared", "gruneisen_parameter": 2.2, "slope_cm-1_per_GPa": 6.0, "kinetic_energy_and_motion": "O 99%; stretches Nb–O"}, {"frequency_cm-1": 543, "symmetry": "A1g", "allowed_in": "Raman", "gruneisen_parameter": 2.64, "slope_cm-1_per_GPa": 7.3, "kinetic_energy_and_motion": "O 80%, Mg 18%; stretches Mg–O"}, {"frequency_cm-1": 552, "symmetry": "A2u", "allowed_in": "infrared", "gruneisen_parameter": 2.31, "slope_cm-1_per_GPa": 6.5, "kinetic_energy_and_motion": "O 84%; stretches Nb–O and Mg–O"}, {"frequency_cm-1": 573, "symmetry": "Eu", "allowed_in": "infrared", "gruneisen_parameter": 1.89, "slope_cm-1_per_GPa": 5.5, "kinetic_energy_and_motion": "O 96%; stretches Nb–O"}, {"frequency_cm-1": 593, "symmetry": "Eg", "allowed_in": "Raman", "gruneisen_parameter": 1.78, "slope_cm-1_per_GPa": 5.4, "kinetic_energy_and_motion": "O 92%; stretches Nb–O and Mg–O"}, {"frequency_cm-1": 604, "symmetry": "Eu", "allowed_in": "infrared", "gruneisen_parameter": 1.73, "slope_cm-1_per_GPa": 5.3, "kinetic_energy_and_motion": "O 93%; stretches Nb–O"}, {"frequency_cm-1": 630, "symmetry": "A2u", "allowed_in": "infrared", "gruneisen_parameter": 1.53, "slope_cm-1_per_GPa": 4.9, "kinetic_energy_and_motion": "O 94%; stretches Nb–O and Mg–O"}, {"frequency_cm-1": 709, "symmetry": "A1g", "allowed_in": "Raman", "gruneisen_parameter": 1.21, "slope_cm-1_per_GPa": 4.3, "kinetic_energy_and_motion": "O 89%; stretches Nb–O"}], "bulk_modulus_GPa": 197, "percent_change_of_axes_for_1_percent_of_volume": {"a": 0.33, "c": 0.35}}, "ground_state": {"method": "r²SCAN", "program": "dft", "energy_above_hull_meV_per_atom": 0, "magnetic_order": "none"}, "notes_on_the_results": {"notes": ["A separate calculation of its harmonic spectrum, by frozen waves, found no imaginary mode at its own wavevectors.", "The remaining notes are on the crystal's structure and ground state.", "At its size, the gap in r²SCAN is typically 20 to 40% too narrow, by our tests, and can be under half the real one."]}, "run_times": {"this_property": ["r²SCAN relaxation in a fixed cell, 5 runs (20 atoms, 144 k-points): from 6 s (1 step) to 14 s (5 steps) on 16 vCPUs (AMD EPYC), summing to 52 s.", "r²SCAN DFPT Γ-point phonons with their ground state, 3 runs (20 atoms, 5×5×5 k-mesh): 47 to 61 s each on 16 vCPUs (AMD EPYC), summing to 2.6 min.", "Together these used 56 vCPU-minutes."]}}